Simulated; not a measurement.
{"material": "amorphous Al₃₁Ti₂₄B₂₃Si₂₂ oxide", "family": "silicate glasses and oxynitrides", "design": {"base": "Si", "second": "Al", "second_percent": 31, "third": "B", "third_percent": 23, "fourth": "Ti", "fourth_percent": 24, "nitrogen": 0}, "nominal_atomic_percent": {"Al": 11.36, "B": 8.42, "O": 63.37, "Si": 8.06, "Ti": 8.79}, "method": "The learned potential PET-MAD-S 1.6 cooled 6 melts of about 100 atoms (starting temperature 3600 to 4200 K) at 99 to 120 K/ps, with its pressure corrected to DFT's, to 45% of their starting temperature, and then to 300 K in a few ps. r²SCAN+rVV10 then relaxed each glass's atoms and volume at 0 K. Springs kept the hot anions from pairing. So fast a quench leaves more disorder than a real glass has, and the composition may really crystallise or unmix. VASP then calculated the cells in r²SCAN+rVV10 at one k-point, without spin. A cell counts as relaxed if no force is over 0.15 eV/Å. A learned potential proposes how the ions follow a strain or a field, and directions in which it slides are pinned. That can leave one cell's modulus a fifth too high. The moduli are Voigt's averages, an upper bound. Neighbours are counted within 1.32 times the cation's usual distance to its three nearest anions, and their means are over the cations. The mean bond length averages each kind of bond's median. The formation energy is from the elements' crystals and molecules, whose runs had their own cutoff and k-meshes, with no correction. The electrons' responses are plain r²SCAN's. The spectrum is of independent electrons on a finer mesh, with the empty bands raised by HSE06's shift. Tauc's line is fitted where α is 30,000 to 200,000 per cm, and no gap is given where it ends well below the cells' lowest transitions. The index is at 633 nm, from ε∞ in a finite field, with that spectrum's dispersion.", "check_against_measurements": {"summary": "Against measurements on dense films and bulk glasses of oxides and oxynitrides, this method's mean error, and its root-mean-square error in a change, were: density 1% low and 5% (45 cases); Young's modulus 18% low and 21% (29 cases); index 1% high and 3% (34 cases); dielectric constant κ 3% low and 37% (76 cases); Tauc gap 13% low and 23% (31 cases, and 1 with no value). Over amorphous materials of all sorts, they were 1% high and 2% for 50 bond lengths, and 1% high and 13% for 53 coordination numbers. No formation energy or thermal conductivity was compared.", "properties": {"density": {"bar": "met", "least_change_taken_as_resolved": "12%"}, "Young's modulus": {"bar": "missed, with an error in a change of 21% (23% among films), against a bar of 11% and 64% for predicting no change", "least_change_taken_as_resolved": "26%"}, "refractive index": {"bar": "missed, with an error in a change of 4.1% among films, against a bar of 3.5% and 19% for predicting no change", "least_change_taken_as_resolved": "7%"}, "dielectric constant κ": {"bar": "missed, with an error in a change of 37% (45% among films), against a bar of 15% and 90% for predicting no change", "least_change_taken_as_resolved": "45%"}, "Tauc gap": {"bar": "missed, with an error in a change of 23%, against a bar of 9% and 39% for predicting no change", "least_change_taken_as_resolved": "26%"}, "mean bond length": {"bar": "missed, with an error in a change of 2.7% among films, against a bar of 2% and 22% for predicting no change", "least_change_taken_as_resolved": "4%"}, "mean coordination number": {"bar": "missed, with an error in a change of 13% (15% among films), against a bar of 10% and 69% for predicting no change", "least_change_taken_as_resolved": "17%"}}}, "density_g_per_cm3": {"mean": 2.708, "standard_error": 0.052, "cells": 6}, "youngs_modulus_gpa": {"mean": 76.998, "standard_error": 5.718, "cells": 6}, "refractive_index": {"mean": 1.709, "standard_error": 0.013, "cells": 4}, "static_dielectric_constant": {"mean": 7.127, "standard_error": 0.261, "cells": 4}, "tauc_gap_ev": {"mean": 4.552, "standard_error": 0.058, "cells": 4}, "mean_coordination": {"mean": 4.1, "standard_error": 0.061, "cells": 6}, "mean_bond_length_angstrom": {"mean": 1.704, "standard_error": 0.008, "cells": 6}, "formation_energy_ev_per_atom": {"mean": -2.994, "standard_error": 0.004, "cells": 6}, "reuss_lower_bound_on_youngs_modulus_gpa": 68.463, "neighbours": {"Al": {"O": {"number": 4.29, "median_distance_angstrom": 1.773}}, "B": {"O": {"number": 3.039, "median_distance_angstrom": 1.369}}, "O": {"Al": {"number": 0.775, "median_distance_angstrom": 1.773}, "B": {"number": 0.406, "median_distance_angstrom": 1.369}, "Si": {"number": 0.503, "median_distance_angstrom": 1.623}, "Ti": {"number": 0.688, "median_distance_angstrom": 1.883}}, "Si": {"O": {"number": 4.0, "median_distance_angstrom": 1.623}}, "Ti": {"O": {"number": 4.962, "median_distance_angstrom": 1.883}}}, "spectrum": {"note": "Near and below the gap it includes the defect states that so fast a quench leaves.", "photon_energy_ev": [3.6, 4.1, 4.6, 5.1, 5.6, 6.1, 6.6, 7.1, 7.6], "epsilon_2": [0.001, 0.007, 0.059, 0.282, 0.78, 1.673, 1.863, 1.84, 1.844]}, "notes_on_the_results": {"remarks": ["HSE06's highest filled and lowest empty levels at Γ, which may be a defect's, lie 3.98, 3.60, 4.12, 3.90 eV apart in the cells. It puts the six levels on each side of the gap 1.32 eV further apart, on average, than r²SCAN does.", "Tauc's line is fitted to the cells' mean r²SCAN spectrum of independent electrons, raised by that much, where α is 30,000 to 200,000 cm⁻¹. α first reaches 10,000 cm⁻¹ at 4.75 eV and 100,000 cm⁻¹ at 5.60 eV.", "The cells' own indices are 1.690, 1.715, 1.686, 1.744, and those cells' mean density is 2.664 g/cm³."]}, "run_times": ["melt and quench on the learned potential PET-MAD-S 1.6 (with VASP's single points, to correct its pressure), 6 runs (98 to 101 atoms): 3,127 to 8,414 s each on 4 vCPUs (AMD EPYC, Intel Xeon).", "r²SCAN+rVV10 relaxation in VASP, 6 runs (98 to 101 atoms): 250 to 915 s each on 16 vCPUs (AMD EPYC, Intel Xeon).", "r²SCAN response to a field in VASP, 4 runs (101 atoms): 1,284 to 1,816 s each on 16 vCPUs (AMD EPYC, Intel Xeon).", "r²SCAN+rVV10 force constants in VASP, 4 runs (101 atoms): 662 to 830 s each on 16 vCPUs (AMD EPYC, Intel Xeon).", "r²SCAN+rVV10 elastic constants in VASP, 6 runs (98 to 101 atoms): 729 to 1,459 s each on 16 vCPUs (AMD EPYC, Intel Xeon).", "HSE06 levels in VASP, 4 runs (101 atoms): 111 to 192 s each on 16 vCPUs (AMD EPYC, Intel Xeon).", "r²SCAN optical spectrum in VASP, 4 runs (101 atoms): 389 to 583 s each on 16 vCPUs (AMD EPYC, Intel Xeon).", "r²SCAN response to a field in VASP (again, by damped steps, as the Born charges had missed their sum rule), 2 runs (101 atoms): 2,358 to 2,513 s each on 16 vCPUs (AMD EPYC)."]}